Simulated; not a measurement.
{"property": "formation energy and charge levels of a defect in a 2D semiconductor or insulator", "host": "monolayer phosphorene (black phosphorus)", "formula": "P", "defect": "O on a site of P beside O on a site of P across the layer", "symbol": "O_P–O_P(across)", "series": ["Atoms on a site of P, beside another of the same across the layer, in monolayer phosphorene, with what is put in changing", "Monolayers with O on the site of an atom beside O on the site of an atom across the layer, with the host changing"], "method": "Plane-wave PAW DFT in our DFT code, on a free-standing monolayer that repeats only in its plane, with no symmetry and no vibrations. r²SCAN+rVV10 made 94 rough relaxations in a cell of 48 sites at one k-point, from different sites, remade bonds, random moves and net spins, and from the lowest neutral shapes among 120 relaxations in a learned potential. The search had no starts from the learned potential PET-MAD. In 3,051 other cases its starts gave a neutral form over 0.1 eV (4% of a typical gap) below the other first starts' in 1.0%, and such a form of another defect in 2.4%. That test covered only neutral states. r²SCAN+rVV10 relaxed the lowest few at each charge in the main cell of 144 sites at Γ, and HSE06, which has no dispersion here, relaxed the lowest few of those, and each charge's shape at the next. r²SCAN+rVV10 also tried HSE06's lowest. rev-vdW-DF2 relaxed only r²SCAN+rVV10's lowest, or failing that HSE06's. Each of these three functionals has its own lattice, which is held. Forces were brought under 0.025 eV/Å. The charges from −2 to +2 were tried. The screened hybrid is a single point on HSE06's structure. It is r²SCAN with a share of exact exchange that follows the sheet's calculated screening, from 7% at short range to 100% at long range. Spin–orbit coupling is only in the values that name it, which are single points with any moment along the normal. Each listed charge's lowest state in the main cell was tested by our DFT code's search for lower electronic states. A charged cell is corrected to a lone defect by our own form of the dielectric-slab correction (after Komsa and others, Phys. Rev. X 4, 031044), with r²SCAN+rVV10's static polarisabilities and the far atoms' potentials.", "lab_check_and_known_error": "This kind missed its lab check for levels, sites and ionisation energies, and passed it for the type of doping. The levels were measured by tunnelling in Mo and W dichalcogenides on substrates, while these sheets are free, and are themselves uncertain by 0.1 to 0.35 eV. With spin–orbit shifts added, HSE06's one-electron levels missed 21 measured depths by 0.30 eV on average (14% of the gap, against a mark of 10%), mostly by being shallower, and ordered 87% of clearly different pairs rightly. Its charge transition levels missed 12 by 0.29 eV (15%), the screened hybrid's by 0.27 (14%), and both ordered only 55% rightly. HSE06 had the measured type of doping in 24 of 26 cases, and the site, shape or spin in 10 of 14, some of them measured on thicker crystals, and two hosts' ionisation energies missed by 3% on average. Before doubtful measurements were set aside those were 25 of 29, 10 of 15 and, for three hosts, 6%. No formation energy was checked against a measurement. In r²SCAN+rVV10, and mostly in Mo and W dichalcogenides, a cell about twice as large moved formation energies and levels by 0.02 eV on average (under 1% of the mean energy or gap), though a shallow carrier's can move by 0.2. In that functional VASP repeated 49 formation energies to 0.02 eV on average (0.7% of their mean size), and 99 levels to under 0.01 eV (0.3% of the gap). In 59 cases from across this kind, a search with three times the starts found an HSE06 state that was over 0.1 eV lower (4% of a typical gap) at 10 of 195 charges, by up to 0.85 eV, though at none in a Mo or W dichalcogenide.", "definitions": "A defect counts as named while its guests stay near their sites and no other atom leaves its own by most of a bond. Other defects of the same atoms, such as swaps, weren't searched in full. Charge transition levels are thermodynamic, between the lowest shapes and spins found at each charge, and include the weakly screened energy of charging a sheet in vacuum. Of the band gaps, only the screened hybrid's and G₀W₀'s have that energy too, so a level just beyond another method's edge (a negative depth) can be inside a free sheet's gap. The screened hybrid's depths can be a few tenths of an eV too large, as its gap is mostly wider than G₀W₀'s and lacks spin–orbit coupling. A substrate or a dielectric would narrow the gap, and make donors and acceptors shallower. A carrier spreads over the cell if its mean weight on the outer half of the atoms is over 60% of that on all. A charge that is only such a carrier isn't counted, and a method that doesn't hold a charge has no value for its levels. A defect that is positive at mid-gap acts as a donor, and one that is negative as an acceptor, while a neutral one may still be a deep trap. There two charges are given where a level lies within 0.1 eV, and a neutral defect's spread carrier counts as given up. The screening length is 2π times the in-plane polarisability. One-electron levels are Kohn–Sham eigenvalues above that method's valence band, aligned by the far atoms with no charge correction. They're among the ten bands on either side of the last filled one, less those that spread over the cell. Without spin or spin–orbit coupling each holds two electrons. HSE06's solid reservoirs have r²SCAN+rVV10's cells, which are scaled to its own minimum unless they hold layers, chains or molecules. In a limit that is rich in one of the host's elements, the monolayer sets the other's, and no further compound is considered. A method in which the monolayer is unstable against its elements has no such limits. Heights count from the bent sheet, and nearest atoms are in Å from the defect's middle, with z along the normal. Moments are Hirshfeld's. A small v is a vacancy.", "notes": ["In r²SCAN+rVV10 the level to the charge +2 lies well inside the valence band, and isn't listed.", "In r²SCAN+rVV10 the level to the charge +1 lies well inside the valence band, and isn't listed.", "In r²SCAN+rVV10 the level to the charge -2 lies well inside the conduction band, and isn't listed."], "host_values": {"lattice_constants_Å": {"HSE06": [3.284, 4.583], "r²SCAN+rVV10": [3.288, 4.587], "rev-vdW-DF2": [3.309, 4.541]}, "bonds_in_HSE06_Å": {"P–P": [2.2, 2.23]}, "band_gap_eV": {"HSE06": 1.6, "screened hybrid": 2.15, "r²SCAN+rVV10": 1.03, "rev-vdW-DF2": 0.78, "r²SCAN+rVV10 with spin–orbit coupling": 1.03, "G₀W₀ from r²SCAN, on HSE06's structure": 2.18}, "valence_band_from_the_vacuum_eV": {"HSE06": -5.46, "screened hybrid": -5.76, "r²SCAN+rVV10": -5.2, "rev-vdW-DF2": -5.16, "r²SCAN+rVV10 with spin–orbit coupling": -5.2}, "static_screening_length_in_r²SCAN+rVV10_Å": 32.4}, "formation_energy_when_neutral_eV": {"from O₂ gas and black P": {"HSE06": -2.94, "r²SCAN+rVV10": -3.25, "rev-vdW-DF2": -3.4}, "with P from the monolayer itself": {"HSE06": -2.92, "r²SCAN+rVV10": -3.06, "rev-vdW-DF2": -3.2}}, "energy_to_part_it_into_its_two_neutral_defects_eV": {"HSE06": 1.78, "r²SCAN+rVV10": 1.61, "rev-vdW-DF2": 1.62}, "charge_with_the_Fermi_level_at_mid_gap": {"HSE06": "0", "screened hybrid": "0", "r²SCAN+rVV10": "0", "rev-vdW-DF2": "0"}, "charges_stable_within_the_gap": {"HSE06": [0], "screened hybrid": [0]}, "charge_transition_levels": [{"transition": "(0/-1)", "caution": "Some of these results are doubtful; see the notes after them.", "from_the_vacuum_eV": {"HSE06": -3.41, "screened hybrid": -3.59, "r²SCAN+rVV10": -3.62, "rev-vdW-DF2": -3.56, "r²SCAN+rVV10 with spin–orbit coupling": -3.62}, "above_the_valence_band_eV": {"HSE06": 2.05, "screened hybrid": 2.17, "r²SCAN+rVV10": 1.58, "rev-vdW-DF2": 1.6, "r²SCAN+rVV10 with spin–orbit coupling": 1.58}, "below_the_conduction_band_eV": {"HSE06": -0.45, "screened hybrid": -0.02, "r²SCAN+rVV10": -0.54, "rev-vdW-DF2": -0.82, "r²SCAN+rVV10 with spin–orbit coupling": -0.54}, "notes_on_the_results": {"caution": ["At the charge -1 the carrier is lower when spread over the cell in HSE06 and r²SCAN+rVV10, where a higher state that holds it is counted."]}}], "agreement_of_the_methods": "HSE06, r²SCAN+rVV10 and rev-vdW-DF2 agree on the sign of the formation energy from the elements, and span 0.46 eV, or 14% of the largest. HSE06, screened hybrid, r²SCAN+rVV10 and rev-vdW-DF2 agree on its charge at mid-gap. From the vacuum, the 4 functionals' (0/-1) levels span 0.21 eV, or 13% of HSE06's gap.", "states": [{"charge": 0, "method": "HSE06", "net_spin_μB": 0, "structure": "One O lies 0.14 Å inwards and 0.81 Å sideways from a site of P, with 2 P at 1.68 Å. One O lies 0.12 Å inwards and 0.82 Å sideways from a site of P, with 2 P at 1.68 Å. The two sites are 2.24 Å apart. The O and the other O are 3.05 Å apart.", "Bader_charges_e": ["O -1.52", "O -1.52"], "one_electron_levels_in_the_gap_eV": {"HSE06": [], "r²SCAN+rVV10 with spin–orbit coupling": []}, "nearest_atoms": ["O 0.00 1.23 0.85", "O 0.00 -1.23 -0.96", "P 1.46 -2.06 -1.09", "P -1.46 -2.06 -1.09", "P -1.46 2.06 1.00", "P 1.46 2.06 1.00", "P 1.60 2.78 -1.11", "P -1.59 -2.76 1.02", "P -1.59 2.78 -1.11", "P 1.59 -2.76 1.03", "P -3.03 -0.43 -1.08", "P 3.03 -0.43 -1.08", "P 3.03 0.43 0.98", "P -3.03 0.43 0.98"], "next_states_found": [{"higher_by_eV": {"HSE06": 1.19}, "net_spin_μB": 0, "structure": "One O lies 0.70 Å beyond the sheet's outer plane of atoms, leaning from its nearest atom, with 1 P at 1.47 Å. One O lies 0.95 Å inwards and 0.98 Å sideways from a site of P, with 2 P at 1.61 and 1.70 Å. From it, that site's other neighbours are 1 P at 3.25 Å. A site of P is empty, and around it P–P is 3.71 Å, against 3.28 Å in the perfect sheet. The two sites are 2.24 Å apart. Of the host's atoms, these have drawn together: P–P from 3.50 to 2.22 Å. The sheet bends by 0.4 Å across the cell. The O and the other O are 2.57 Å apart."}]}, {"charge": -1, "method": "HSE06", "net_spin_μB": 1, "structure": "One O lies 0.78 Å beyond the sheet's outer plane of atoms, leaning from its nearest atom, with 1 P at 1.47 Å. One O lies 1.06 Å inwards and 0.90 Å sideways from a site of P, with 2 P at 1.62 and 1.69 Å. From it, that site's other neighbours are 1 P at 3.54 Å. A site of P is empty, and around it P–P is 2.99 Å, against 3.28 Å in the perfect sheet. The two sites are 2.24 Å apart. The O and the other O are 2.60 Å apart.", "largest_moments_μB": ["P 0.61", "P 0.08", "P 0.07", "P 0.05"], "Bader_charges_e": ["O -1.47", "O -1.56"], "one_electron_levels_in_the_gap_eV": {"HSE06": ["0.49: up, filled, 98% on P", "0.49: down, filled, 98% on P", "1.51: down, empty, 95% on P, 5% on O"], "r²SCAN+rVV10 with spin–orbit coupling": ["0.38 (×2): filled", "0.99: empty"]}, "charge_correction_eV": 0.63, "nearest_atoms": ["O -0.52 1.43 1.82", "O -0.39 -0.41 -0.01", "P -1.17 0.85 0.64", "P -0.92 -1.83 -0.76", "P 2.00 -2.44 -0.89", "P 2.27 1.52 1.30", "P -3.00 -0.90 -0.99", "P -3.07 -0.15 1.07", "P -1.22 2.18 -1.16", "P -1.13 -3.09 1.12", "P 3.62 -0.98 -0.92", "P 0.43 4.44 1.12", "P 3.73 -0.10 1.13", "P 2.09 2.08 -0.82"]}], "lowest_neutral_shapes_of_the_search": [{"method": "r²SCAN+rVV10, roughly, in the small cell", "above_the_lowest_eV": 0.0, "net_spin_μB": 0, "structure": "One O lies 0.12 Å inwards and 0.82 Å sideways from a site of P, with 2 P at 1.69 Å. One O lies 0.12 Å inwards and 0.82 Å sideways from a site of P, with 2 P at 1.69 Å. The two sites are 2.25 Å apart. The O and the other O are 3.09 Å apart."}, {"method": "r²SCAN+rVV10, roughly, in the small cell", "above_the_lowest_eV": 0.75, "net_spin_μB": 0, "structure": "One P lies 0.78 Å inwards and 0.75 Å sideways from a site of P, with 2 O at 1.59 Å and 2 P at 2.25 and 2.29 Å. One O lies 0.21 Å outwards and 1.17 Å sideways from a site of P, with 2 P at 1.59 and 1.75 Å. One O lies 0.54 Å inwards and 0.80 Å sideways from a site of P, with 2 P at 1.59 and 1.74 Å. From it, that site's other neighbours are 1 P at 3.08 Å. The O and the other O are 2.47 Å apart."}, {"method": "r²SCAN+rVV10, roughly, in the small cell", "above_the_lowest_eV": 0.78, "net_spin_μB": 0, "structure": "One P lies 0.76 Å inwards and 0.65 Å sideways from a site of P, with 1 O at 1.69 Å and 2 P at 2.21 and 2.25 Å. One P lies 0.77 Å inwards and 0.64 Å sideways from a site of P, with 1 O at 1.69 Å and 2 P at 2.21 and 2.25 Å. One O lies 0.27 Å inwards and 1.05 Å sideways from a site of P, with 2 P at 1.67 and 1.69 Å. One O lies 0.26 Å inwards and 1.07 Å sideways from a site of P, with 2 P at 1.67 and 1.69 Å. The sheet bends by 0.3 Å across the cell. The O and the other O are 2.61 Å apart."}, {"method": "r²SCAN+rVV10, roughly, in the small cell", "above_the_lowest_eV": 1.02, "net_spin_μB": 0, "structure": "One P lies 0.90 Å inwards and 0.75 Å sideways from a site of P, with 2 O at 1.49 and 1.62 Å and 2 P at 2.23 and 2.31 Å. One O lies 0.26 Å outwards and 1.36 Å sideways from a site of P, with 2 P at 1.62 and 1.71 Å. One O lies 0.31 Å inwards and 0.88 Å sideways from a site of P, with 1 P at 1.49 Å. From it, that site's other neighbours are 2 P at 2.76 and 3.14 Å. The O and the other O are 2.52 Å apart."}], "run_times": ["r²SCAN+rVV10 single point in our DFT code (48 atoms): 12 s on 4 vCPUs (AMD EPYC).", "r²SCAN+rVV10 rough relaxations of the search, up to eight in turn, in our DFT code, 18 runs (48 atoms): 29 to 1,005 s each on 4 vCPUs (AMD EPYC 9755).", "relaxations with a learned potential, and not DFT (48 atoms): 10 s on one shared H100.", "r²SCAN+rVV10 single point in our DFT code, 4 runs (144 atoms): 41 to 153 s each on 16 vCPUs (AMD EPYC, AMD EPYC 9755, Intel Xeon 6975P-C).", "r²SCAN+rVV10 relaxation in our DFT code, 14 runs (144 atoms): 252 to 896 s each on 16 vCPUs (AMD EPYC 9755, Intel Xeon 6975P-C).", "HSE06 single point in our DFT code (144 atoms): 12 s on one H200.", "HSE06 relaxation in our DFT code, 4 runs (144 atoms): 16 to 46 s each on one H100.", "HSE06 search for a lower electronic state in our DFT code, 2 runs (144 atoms): 38 to 43 s each on one H100.", "r²SCAN+rVV10 search for a lower electronic state in our DFT code, 2 runs (144 atoms): 307 to 536 s each on 16 vCPUs (AMD EPYC 9755).", "screened hybrid single point in our DFT code (144 atoms): 36 s on one H200.", "screened hybrid single point with a search for a lower electronic state in our DFT code, 2 runs (144 atoms): 50 to 138 s each on one H100.", "rev-vdW-DF2 single point in our DFT code (144 atoms): 42 s on 16 vCPUs (AMD EPYC).", "rev-vdW-DF2 relaxation with a search for a lower electronic state in our DFT code, 2 runs (144 atoms): 211 to 565 s each on 16 vCPUs (AMD EPYC 9755).", "r²SCAN+rVV10 spin–orbit single point in our DFT code (144 atoms): 17 s on one H200.", "r²SCAN+rVV10 spin–orbit single point with a search for a lower electronic state in our DFT code, 2 runs (144 atoms): 12 to 32 s each on one H100."]}